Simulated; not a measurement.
{"formula": "KMnF3", "space_group": "Pm-3m", "property": "electric field gradients and quadrupole couplings", "method": {"name": "r²SCAN+U (U = 1.7 eV on Mn)", "program": "dft", "known_error": "In our tests on 74 crystals, none a known magnet or with a U, 83 quadrupole couplings lay typically 10% from the measured ones, but small ones can be far off, and in four salts with nearly degenerate d orbitals Fe's Mössbauer splittings were mostly 1.6 to 3 times too large."}, "notes": ["The gradients are for atoms at rest. Vzz is the tensor's principal value of largest size.", "The gradients are those of the magnetic state, whose order, uneven filling of the orbitals or slight distortion can give a site a gradient or an asymmetry that the structure's symmetry forbids. Where it makes a site's atoms differ, the largest is given.", "The remaining notes are on the crystal's structure and ground state.", "In our tests on five chlorides and bromides, the gap in r²SCAN with a U was up to 1.5 eV too narrow. We have tested no fluoride, whose gap may be several eV too narrow.", "r²SCAN+U can choose the wrong magnetic order, or give one to a crystal that really has none."], "values": {"sites": {"K": {"Vzz_1e21_V_per_m2": 0.0}, "Mn": {"Vzz_1e21_V_per_m2": 0.0}, "F": {"Vzz_1e21_V_per_m2": 5.73, "asymmetry": 0.0, "Vzz_axis": "along ⟨100⟩ (towards a neighbouring Mn)"}}}, "structure": {"cell": {"a": 4.197}, "sites": [["K", "1a", 0, 0, 0], ["Mn", "1b", 0.5, 0.5, 0.5], ["F", "3c", 0, 0.5, 0.5]], "relaxed_in": "r²SCAN+U (U = 1.7 eV on Mn)", "starting_structure": "a measured one from the Crystallography Open Database"}, "ground_state": {"method": "r²SCAN+U", "program": "dft", "energy_above_hull_meV_per_atom": 0, "magnetic_order": "antiferromagnetic"}, "notes_on_the_results": {"notes": ["Among the atoms of F, Vzz lies along 3 different directions.", "By Löwdin's projections, F's p orbital along the axis of Vzz holds 1.87 electrons, and the two across it 1.96 each on average. These counts move charge from anions to cations, so they compare only between sites with like neighbours, and to about 0.03 electron. In our tests an imbalance of under 0.2 electron followed the gradient poorly."]}, "run_times": {"this_property": ["r²SCAN+U single point with electric field gradients (10 atoms, 7×7×7 k-mesh, spin-polarised): 14 s on 4 vCPUs (AMD EPYC).", "r²SCAN+U single point (10 atoms, 7×7×7 k-mesh, spin-polarised): 16 s on 4 vCPUs (AMD EPYC).", "Together these used 2.0 vCPU-minutes."]}}